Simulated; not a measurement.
{"formula": "Ca2Ag3TaO6", "space_group": "C2/m", "property": "Seebeck coefficient against doping and temperature", "of": {"carriers": "holes"}, "method": {"name": "Boltzmann equation at a constant relaxation time, on HSE06's bands with spin–orbit coupling, as our own script fitted them to its levels and r²SCAN's", "program": "The DFT code and BoltzTraP2 26.3.1", "known_error": "In our only tests with gaps over 1 eV in r²SCAN, on three oxides and TiCoSb, whose gaps reach 2.2 eV, it fell short of all 14 measured coefficients, typically by a third."}, "notes": ["BoltzTraP2 interpolated the bands from 492 k-points that symmetry leaves distinct, and misses further points near the edges by about 1 meV.", "Each mass is that of one parabolic band with as many holes and the same conductivity or Seebeck coefficient.", "The values without an axis are for grains of all orientations side by side. In so low a symmetry the axes are the conductivity's principal ones, which are found anew at each doping and temperature.", "While one sign of carrier conducts, the coefficient depends on how the relaxation time changes with energy, and not on its length. The second set of values has scattering in proportion to the density of states, which in doped crystals missed measurements by more, nearly always falling short, and sometimes had the wrong sign.", "Doping only moves the Fermi level in the static crystal's bands, which is crude at 10²¹ per cm³. Phonon drag and polarons are left out, and whether the crystal can be so doped or so heated isn't calculated.", "The remaining notes are on the crystal's structure and ground state.", "r²SCAN puts Cu's and Ag's filled d levels too high, so such a compound's gap is typically 0.8 to 1.5 eV too narrow, and can close."], "caution": "Some of these results are doubtful; see the notes after them.", "values": {"net_doping_per_cm3": [1e+18, 1e+19, 1e+20, 1e+21], "seebeck_coefficient_microvolt_per_K": {"300 K": [792, 594, 396, 200], "600 K": [843, 644, 446, 246], "900 K": [862, 664, 465, 265]}, "seebeck_coefficient_with_scattering_by_density_of_states_microvolt_per_K": {"300 K": [756, 558, 364, 190], "600 K": [862, 664, 467, 273], "900 K": [898, 700, 502, 303]}, "seebeck_coefficient_by_axis_microvolt_per_K": {"best conducting": {"300 K": [791, 593, 394, 197], "600 K": [839, 640, 442, 242], "900 K": [870, 671, 473, 272]}, "second": {"300 K": [801, 603, 405, 211], "600 K": [853, 654, 456, 255], "900 K": [858, 660, 461, 260]}, "third": {"300 K": [770, 571, 374, 177], "600 K": [822, 624, 425, 226], "900 K": [850, 651, 453, 254]}}, "conductivity_over_relaxation_time_1e18_per_ohm_m_s": {"300 K": [0.01, 0.1, 1.1, 11], "600 K": [0.011, 0.11, 1.1, 11], "900 K": [0.01, 0.1, 1.0, 10]}, "conductivity_over_relaxation_time_by_axis_1e18_per_ohm_m_s": {"best conducting": {"300 K": [0.015, 0.15, 1.5, 15], "600 K": [0.014, 0.14, 1.4, 14], "900 K": [0.014, 0.14, 1.4, 14]}, "second": {"300 K": [0.012, 0.12, 1.2, 13], "600 K": [0.014, 0.14, 1.4, 14], "900 K": [0.014, 0.14, 1.4, 14]}, "third": {"300 K": [0.0045, 0.045, 0.45, 4.3], "600 K": [0.0038, 0.038, 0.38, 3.7], "900 K": [0.0035, 0.035, 0.35, 3.4]}}, "fermi_level_below_the_valence_band_top_eV": {"300 K": [-0.17, -0.11, -0.05, 0.02], "600 K": [-0.39, -0.27, -0.15, -0.02], "900 K": [-0.62, -0.44, -0.26, -0.07]}, "conductivity_mass_in_electron_masses": {"300 K": [2.7, 2.7, 2.7, 2.6], "600 K": [2.6, 2.6, 2.6, 2.6], "900 K": [2.7, 2.7, 2.7, 2.7]}, "seebeck_mass_in_electron_masses": {"300 K": [10, 10, 10, 9.6], "600 K": [7.5, 7.5, 7.4, 7.1], "900 K": [5.8, 5.8, 5.8, 5.5]}, "highest_power_factor_over_relaxation_time_1e10_W_per_m_K2_s": {"300 K": 43, "600 K": 65, "900 K": 73}, "doping_at_that_power_factor_per_cm3": {"300 K": 1e+21, "600 K": 1e+21, "900 K": 1e+21}, "seebeck_coefficient_at_that_power_factor_microvolt_per_K": {"300 K": 200, "600 K": 246, "900 K": 265}, "gap_of_these_bands_eV": 3.21}, "structure": {"cell": {"a": 5.827, "b": 10.102, "c": 6.546, "beta": 107.6}, "sites": [["Ag", "2a", 0, 0, 0], ["Ag", "4g", 0, 0.3477, 0], ["Ca", "4h", 0, 0.1667, 0.5], ["Ta", "2d", 0, 0.5, 0.5], ["O", "4i", 0.1522, 0, 0.3289], ["O", "8j", 0.0871, 0.3547, 0.3299]], "relaxed_in": "r²SCAN", "starting_structure": "a guess, made by putting other elements into another crystal's structure, and relaxing or resizing it with learned potentials"}, "ground_state": {"method": "r²SCAN", "program": "dft", "energy_above_hull_meV_per_atom": 0, "magnetic_order": "none"}, "notes_on_the_results": {"notes": ["The bands are r²SCAN's, corrected by a fit to HSE06's own levels at 40 k-points. Near the edges the fit misses a point that is left out of it by about 2 meV, on average.", "The bands have a gap of 3.21 eV, against a gap of 2.23 eV in r²SCAN with spin–orbit coupling.", "Within 0.3 eV of their top, the valence bands have maxima at the zone-boundary point k = (0, 0, 0.5) (one valley), at the zone-boundary point k = (0, 0, 0.5) (one valley, 0.03 eV lower) and at Γ (one valley, 0.05 eV lower). Here k is in the reciprocal axes of the conventional cell. Valleys with a barrier of under 15 meV between them count as one.", "The highest power factor is sought among the dopings of 10¹⁷ to 10²¹ per cm³ that give the coefficient the carriers' own sign, and leave the Fermi level within 0.5 eV of the gap. At 300, 600 and 900 K it is still rising at one of those limits."]}, "run_times": {"this_property": ["r²SCAN+SOC single point with band energies, 8 runs (12 atoms, 60 k-points): from 9 s (bands at 10 k-points) to 30 s (bands at 100 k-points) on 16 vCPUs (AMD EPYC), summing to 3.1 min.", "Gaussian-process model of a hybrid's correction to the bands, 3 runs: 2 s each on 4 vCPUs (AMD EPYC), summing to 6 s.", "HSE06+SOC single point with band energies, 2 runs (12 atoms, 3×3×3 k-mesh, light settings): 60 s (bands at 12 k-points) and 66 s (bands at 18 k-points) on 16 vCPUs (AMD EPYC).", "BoltzTraP2, band interpolation and Boltzmann transport (12 atoms, 9 bands, 492 irreducible k-points): 7 s on 4 vCPUs (AMD EPYC).", "BoltzTraP2, band interpolation and search for valleys (12 atoms, 9 bands, 492 irreducible k-points): 4 s on 4 vCPUs (AMD EPYC).", "Together these used 85 vCPU-minutes."]}}